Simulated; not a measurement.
{"formula": "Ag2AlBS4", "space_group": "I-4", "property": "surface energy and band edges", "of": {"face": "(1 0 1)", "terminations": ["Ag, with S at 0.42 Å beneath it as cut", "S, with B at 0.33 Å beneath it as cut"]}, "method": {"name": "r²SCAN on a slab, with HSE06 for the band edges that are marked so", "program": "dft", "known_error": "In our tests on ten faces, ionisation energies were on average 0.4 eV off in HSE06 and 0.8 in r²SCAN, and up to 1.1 and 1.7 too low (MgO), and seven faces' affinities 0.3 and 0.4 eV off on average, and up to 0.9 and 1.2; the surface energy is untested."}, "notes": ["The cut breaks 9.7 Ag–S (2.52 to 2.60 Å) and 3.2 B–S (1.94 Å) bonds per nm², for the two new faces together.", "The slab's two sides differ, so its energy and stress are their means, and any pair of numbers is in the order of the terminations.", "The slab is bare and stoichiometric. A learned potential (PET-OMat) chose its cut and starting positions, from which r²SCAN relaxed it, with its middle held. A reconstruction may have been missed.", "The remaining notes are on the crystal's structure and ground state.", "r²SCAN puts Cu's and Ag's filled d levels too high, so such a compound's gap is typically 0.6 to 1.1 eV too narrow, and can close."], "values": {"mean_surface_energy_J_per_m2": 0.37, "ionisation_energy_eV": [5.69, 6.25], "electron_affinity_eV": [3.13, 3.69], "ionisation_energy_hse06_eV": [6.11, 6.73], "electron_affinity_hse06_eV": [2.88, 3.5], "mean_tensile_surface_stress_averaged_over_directions_N_per_m": 0.3, "outer_atoms_move_out_from_slab_middle_A": [{"Ag": -0.57}, {"S": -0.2}]}, "structure": {"cell": {"a": 5.59, "c": 9.546}, "sites": [["Ag", "2a", 0, 0, 0], ["Ag", "2c", 0, 0.5, 0.25], ["Al", "2b", 0, 0, 0.5], ["B", "2d", 0, 0.5, 0.75], ["S", "8g", 0.1821, 0.2784, 0.6353]], "relaxed_in": "r²SCAN", "starting_structure": "a calculated one from the Alexandria database", "slab": {"atoms": 40, "thickness_A": 24.1, "surface_cell": {"a": 5.59, "b": 6.2, "gamma": 116.8}}}, "ground_state": {"method": "r²SCAN", "program": "dft", "energy_above_hull_meV_per_atom": 28, "magnetic_order": "none"}, "run_times": {"this_property": ["The learned potential PET-OMat, first guess at the structure, which DFT may not use (8 atoms): 13 s on 4 vCPUs (Intel Xeon).", "The learned potential PET-OMat, screening and relaxations of candidate slabs, 3 runs (at most 128 atoms): from 92 s (1 face) to 8.5 min (13 faces) on 16 vCPUs (AMD EPYC), summing to 12 min.", "r²SCAN single point, 10 runs (cell with vacuum): from 14 s (48 atoms, 3 k-points) to 60 s (72 atoms, 8 k-points) on 16 vCPUs, summing to 5.2 min.", "r²SCAN single point, 5 runs: from 12 s (8 atoms, 80 k-points) to 21 s (8 atoms, 112 k-points) on 4 vCPUs, summing to 83 s.", "r²SCAN relaxation in a fixed cell, 6 runs (cell with vacuum): from 20 s (24 atoms, 9 k-points, 6 steps) to 76 s (72 atoms, 6 k-points, 7 steps) on 16 vCPUs, summing to 3.8 min.", "r²SCAN single point with band energies, 3 runs (cell with vacuum): from 60 s (40 atoms, 16 k-points, bands at 20 k-points) to 2.4 min (72 atoms, 8 k-points, bands at 22 k-points) on 16 vCPUs (AMD EPYC), summing to 4.5 min.", "r²SCAN single point with band energies (8 atoms, 4×4×4 k-mesh, bands at 1 k-point): 6 s on 4 vCPUs (AMD EPYC).", "HSE06 single point with band energies (8 atoms, 4×4×4 k-mesh, bands at 1 k-point): 12 s on 16 vCPUs (AMD EPYC).", "HSE06 single point, 3 runs (cell with vacuum): from 2.5 min (24 atoms, 4 k-points) to 4.9 min (48 atoms, 3 k-points) on 16 vCPUs (AMD EPYC), summing to 11 min.", "Together these used 10 vCPU-hours.", "These runs were for 3 cuts of its faces together."]}}